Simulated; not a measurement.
{"formula": "SrLu2O4", "space_group": "Cmcm", "property": "infrared spectrum", "method": {"name": "r²SCAN, from the harmonic vibrations at Γ and the Born charges", "program": "dft", "known_error": "In our tests of r²SCAN on 200 measured infrared and Raman lines of 41 crystals, half of the frequencies were within 1.6% and nine in ten within 7%, soft ones worst, but no intensity was compared with a measurement."}, "notes": ["By symmetry, the optical modes are 6Ag + 4B1g + 2B2g + 6B3g, seen in Raman spectra alone; 7B1u + 7B2u + 4B3u, seen in infrared spectra alone; and 3Au, seen in neither.", "Only a few kinds of bond are examined in naming a mode's motion, so it may also stretch others.", "The lines are at their harmonic, transverse frequencies. Stability away from Γ wasn't calculated. Intensities are areas, averaged over directions and for a mole of the formula as it's written. A relative one has the largest as 100, and is null where symmetry forbids the line. Brackets give the direction of the field that is absorbed. Only the main shares of the kinetic energy are given.", "The remaining notes are on the crystal's structure and ground state.", "The gap in r²SCAN is typically 20 to 30% too narrow, by our tests."], "caution": "The crystal's structure or ground state is in some doubt; see the notes after the results.", "values": {"infrared_active_lines": 18, "strongest_line_cm-1": 246, "its_intensity_km_per_mol": 1760, "total_intensity_km_per_mol": 5294, "highest_polar_longitudinal_frequency_cm-1": 626, "lines": [{"frequency_cm-1": 45, "symmetry": "Au", "relative_intensity": null, "raman_active": false, "kinetic_energy": "Lu 93%"}, {"frequency_cm-1": 63, "symmetry": "B1u (∥ c)", "relative_intensity": 0, "raman_active": false, "kinetic_energy": "Lu 75%, O 16%"}, {"frequency_cm-1": 81, "symmetry": "B1g", "relative_intensity": null, "raman_active": true, "kinetic_energy": "Lu 89%"}, {"frequency_cm-1": 82, "symmetry": "B2g", "relative_intensity": null, "raman_active": true, "kinetic_energy": "Lu 99%"}, {"frequency_cm-1": 100, "symmetry": "B3u (∥ a)", "relative_intensity": 1, "raman_active": false, "kinetic_energy": "Sr 71%, Lu 24%"}, {"frequency_cm-1": 101, "symmetry": "B1g", "relative_intensity": null, "raman_active": true, "kinetic_energy": "Sr 85%"}, {"frequency_cm-1": 119, "symmetry": "Ag", "relative_intensity": null, "raman_active": true, "kinetic_energy": "Sr 58%, Lu 37%"}, {"frequency_cm-1": 124, "symmetry": "B2u (∥ b)", "relative_intensity": 0, "raman_active": false, "kinetic_energy": "Lu 87%"}, {"frequency_cm-1": 125, "symmetry": "B3g", "relative_intensity": null, "raman_active": true, "kinetic_energy": "Lu 89%"}, {"frequency_cm-1": 138, "symmetry": "B1u (∥ c)", "relative_intensity": 6, "raman_active": false, "kinetic_energy": "Sr 65%, Lu 24%"}, {"frequency_cm-1": 151, "symmetry": "B3g", "relative_intensity": null, "raman_active": true, "kinetic_energy": "Sr 88%"}, {"frequency_cm-1": 164, "symmetry": "Ag", "relative_intensity": null, "raman_active": true, "kinetic_energy": "Lu 99%"}, {"frequency_cm-1": 173, "symmetry": "B2u (∥ b)", "relative_intensity": 2, "raman_active": false, "kinetic_energy": "Sr 73%, Lu 15%"}, {"frequency_cm-1": 190, "symmetry": "B3g", "relative_intensity": null, "raman_active": true, "kinetic_energy": "Lu 97%"}, {"frequency_cm-1": 227, "symmetry": "Ag", "relative_intensity": null, "raman_active": true, "kinetic_energy": "Lu 58%, Sr 40%"}, {"frequency_cm-1": 246, "symmetry": "B3u (∥ a)", "relative_intensity": 100, "raman_active": false, "kinetic_energy": "O 86%", "motion": "stretches Lu–O"}, {"frequency_cm-1": 247, "symmetry": "B1u (∥ c)", "relative_intensity": 6, "raman_active": false, "kinetic_energy": "O 78%, Lu 16%"}, {"frequency_cm-1": 256, "symmetry": "Au", "relative_intensity": null, "raman_active": false, "kinetic_energy": "O 94%", "motion": "stretches Lu–O"}, {"frequency_cm-1": 263, "symmetry": "B2u (∥ b)", "relative_intensity": 49, "raman_active": false, "kinetic_energy": "O 82%, Lu 16%"}, {"frequency_cm-1": 287, "symmetry": "B1g", "relative_intensity": null, "raman_active": true, "kinetic_energy": "O 94%"}, {"frequency_cm-1": 300, "symmetry": "B2u (∥ b)", "relative_intensity": 47, "raman_active": false, "kinetic_energy": "O 92%"}, {"frequency_cm-1": 300, "symmetry": "B3u (∥ a)", "relative_intensity": 2, "raman_active": false, "kinetic_energy": "O 97%"}, {"frequency_cm-1": 315, "symmetry": "B1u (∥ c)", "relative_intensity": 59, "raman_active": false, "kinetic_energy": "O 86%", "motion": "stretches Lu–O"}, {"frequency_cm-1": 335, "symmetry": "B1u (∥ c)", "relative_intensity": 1, "raman_active": false, "kinetic_energy": "O 97%", "motion": "stretches Lu–O"}, {"frequency_cm-1": 363, "symmetry": "Ag", "relative_intensity": null, "raman_active": true, "kinetic_energy": "O 94%"}, {"frequency_cm-1": 379, "symmetry": "Au", "relative_intensity": null, "raman_active": false, "kinetic_energy": "O 99%", "motion": "stretches Lu–O"}, {"frequency_cm-1": 381, "symmetry": "B3u (∥ a)", "relative_intensity": 6, "raman_active": false, "kinetic_energy": "O 99%", "motion": "stretches Lu–O"}, {"frequency_cm-1": 386, "symmetry": "B3g", "relative_intensity": null, "raman_active": true, "kinetic_energy": "O 98%", "motion": "stretches Lu–O"}, {"frequency_cm-1": 395, "symmetry": "B2g", "relative_intensity": null, "raman_active": true, "kinetic_energy": "O 99%", "motion": "stretches Lu–O"}, {"frequency_cm-1": 397, "symmetry": "B1g", "relative_intensity": null, "raman_active": true, "kinetic_energy": "O 99%", "motion": "stretches Lu–O"}, {"frequency_cm-1": 406, "symmetry": "B2u (∥ b)", "relative_intensity": 0, "raman_active": false, "kinetic_energy": "O 100%", "motion": "stretches Lu–O"}, {"frequency_cm-1": 421, "symmetry": "B3g", "relative_intensity": null, "raman_active": true, "kinetic_energy": "O 99%", "motion": "stretches Lu–O"}, {"frequency_cm-1": 425, "symmetry": "Ag", "relative_intensity": null, "raman_active": true, "kinetic_energy": "O 100%", "motion": "stretches Lu–O"}, {"frequency_cm-1": 457, "symmetry": "B1u (∥ c)", "relative_intensity": 12, "raman_active": false, "kinetic_energy": "O 99%", "motion": "stretches Lu–O"}, {"frequency_cm-1": 492, "symmetry": "B2u (∥ b)", "relative_intensity": 0, "raman_active": false, "kinetic_energy": "O 91%"}, {"frequency_cm-1": 493, "symmetry": "Ag", "relative_intensity": null, "raman_active": true, "kinetic_energy": "O 99%"}, {"frequency_cm-1": 548, "symmetry": "B2u (∥ b)", "relative_intensity": 0, "raman_active": false, "kinetic_energy": "O 99%", "motion": "stretches Lu–O"}, {"frequency_cm-1": 580, "symmetry": "B1u (∥ c)", "relative_intensity": 6, "raman_active": false, "kinetic_energy": "O 100%", "motion": "stretches Lu–O"}, {"frequency_cm-1": 621, "symmetry": "B3g", "relative_intensity": null, "raman_active": true, "kinetic_energy": "O 96%", "motion": "stretches Lu–O"}]}, "structure": {"cell": {"a": 3.295, "b": 10.907, "c": 10.968}, "sites": [["Sr", "4c", 0, 0.113, 0.25], ["Lu", "8f", 0, 0.3667, 0.0721], ["O", "4a", 0, 0, 0], ["O", "4c", 0, 0.4487, 0.25], ["O", "8f", 0, 0.2639, 0.6077]], "relaxed_in": "r²SCAN", "starting_structure": "a calculated one from the Materials Project"}, "ground_state": {"method": "r²SCAN", "program": "dft", "energy_above_hull_meV_per_atom": 33, "magnetic_order": "none"}, "notes_on_the_results": {"notes": ["The Born charges, as means over directions and each element's atoms, are 2.52 for Sr, 3.68 for Lu and −2.47 for O. A line's dipole needn't follow from the mean Born charges, since their principal values run from −3.24 to −1.60 for O.", "The remaining notes are on the crystal's structure and ground state.", "The crystal lies 33 meV per atom above another structure of this formula, one from the Materials Project in space group Pnma."]}, "run_times": {"this_property": ["r²SCAN DFPT Γ-point phonons, permittivity and Born charges with their ground state (14 atoms, 81 k-points, further k-points of its own for the field's response): 54 s on 16 vCPUs (AMD EPYC)."]}}